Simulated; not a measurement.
{"formula": "NdVO4", "space_group": "I4_1/amd", "property": "the optical frequencies, with the atoms that move in each", "method": {"name": "lattice dynamics at Γ, starting from the crystal as relaxed in RPBE", "program": "our DFT code", "run_in": "RPBE", "as_run": ["Our DFT code calculated the vibrations at Γ by perturbation theory in RPBE, for the relaxed crystal."], "in_general": "The harmonic frequencies at the zone centre of the primitive cell are calculated in the ground state's own method and magnetic order, for a metal or an insulator. They leave out the longitudinal shift, anharmonicity and the rest of the zone, so they can't show that a crystal is stable. Against 15 or more crystals' measurements, r²SCAN's and HSE06's highest frequency was typically 2 or 3% off, more if soft. Our DFT code gives the force constants, or VASP the forces on displaced atoms, from which our own scripts take them. The scripts impose the crystal's symmetry and the acoustic sum rule, and find the modes.", "caveats": ["Our PAW files hold the 4f electrons of Nd in the core, as those of a trivalent ion, so its 4f moments and levels are left out unless a method treats that shell by name."]}, "notes": ["Our DFT code calculated the vibrations at Γ by perturbation theory in RPBE, for the relaxed crystal."], "values": {"lowest_optical_vibration_at_Γ_in_cm⁻¹": 103, "highest_vibration_at_Γ_without_the_longitudinal_shift_in_cm⁻¹": 843}, "structure": {"origin_choice": 2, "cell": {"a": 7.512, "c": 6.506}, "sites": [["Nd", "4a", 0, 0.75, 0.125], ["V", "4b", 0, 0.25, 0.375], ["O", "16h", 0, 0.072, 0.2061]], "relaxed_in": "RPBE", "starting_structure": "a measured one from the Crystallography Open Database"}, "notes_on_the_results": {"notes": ["Optical vibrations at Γ in cm⁻¹, each with the element that has the largest share of its kinetic energy: 103 (100% O), 109 (×2, 79% Nd), 117 (91% Nd), 145 (×2, 61% O), 147 (×2, 40% Nd), 164 (100% O), 199 (46% O), 210 (×2, 76% O), 227 (54% O), 239 (×2, 96% O), 261 (100% O), 299 (×2, 83% O), 331 (100% O), 365 (100% O), 367 (×2, 88% O), 422 (70% O), 432 (100% O), 451 (79% O), 736 (×2, 65% O), 760 (59% O), 766 (65% O), 776 (×2, 67% O), 830 (100% O), 843 (100% O). In a polar crystal these are the transverse frequencies.", "Each element's frequency in cm⁻¹, if one of its atoms moved in every primitive cell, all in step, with the other atoms held, as a root mean square over sites and directions: Nd 127, V 488 and O 461. The root mean square of all the frequencies at Γ, with the three acoustic ones as zero, is 429 cm⁻¹."]}, "run_times": {"this_calculation": ["Our DFT code, RPBE DFPT Γ-point phonons with their ground state (12 atoms, 72 k-points): 16 s on 16 vCPUs (AMD EPYC)."]}}